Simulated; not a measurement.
{"formula": "Ti3Rh5", "space_group": "Pbam", "property": "surface energy and work function", "of": {"face": "(1 0 0)", "termination": "Rh, with Ti at 0.14 Å beneath it as cut"}, "method": {"name": "r²SCAN on a slab", "program": "dft", "known_error": "In our r²SCAN tests, work functions were 0.2 eV too low on average and up to 0.7 (37 faces of 16 crystals), and five elements' mean surface energies within 21% of measurement; compounds' are untested."}, "notes": ["The surface stress is rough: in our test on one face of a metal, it went from 0.8 to 1.9 N/m with the mesh and the thickness.", "The cut breaks 28.1 Ti–Rh (2.57 to 2.86 Å), 23.4 Rh–Rh (2.70 to 2.88 Å) and 9.4 Ti–Ti (3.13 Å) bonds per nm², for the two new faces together.", "The slab is bare and stoichiometric. A learned potential (PET-OMat) chose its cut and starting positions, from which r²SCAN relaxed it. A reconstruction may have been missed, and no other thickness was tried."], "caution": "The crystal's structure or ground state is in some doubt; see the notes after the results.", "structure": {"cell": {"a": 5.372, "b": 10.419, "c": 4.101}, "sites": [["Ti", "2a", 0, 0, 0], ["Ti", "4h", 0.1595, 0.3562, 0.5], ["Rh", "2c", 0, 0.5, 0], ["Rh", "4g", 0.1065, 0.7649, 0], ["Rh", "4h", 0.1862, 0.107, 0.5]], "relaxed_in": "r²SCAN", "starting_structure": "a measured one from the Crystallography Open Database", "slab": {"atoms": 32, "thickness_A": 10.7, "surface_cell": {"a": 4.1, "b": 10.42, "gamma": 90.0}}}, "values": {"surface_energy_J_per_m2": 2.56, "work_function_eV": 4.08, "tensile_surface_stress_averaged_over_directions_N_per_m": 1.9, "outer_atoms_move_out_from_slab_middle_A": {"Rh": -0.21}}, "ground_state": {"method": "r²SCAN", "program": "dft", "energy_above_hull_meV_per_atom": 0, "magnetic_order": "none"}, "notes_on_the_results": {"notes": ["The remaining notes are on the crystal's structure and ground state.", "Learned potentials relaxed some other structures of this formula and put them higher, and DFT didn't calculate them, so one may still be lower."]}, "run_times": {"this_property": ["The learned potential PET-OMat, first guess at the structure, which DFT may not use (16 atoms): 11 s on 4 vCPUs (AMD EPYC).", "The learned potential PET-OMat, screening and relaxations of candidate slabs, 3 runs (at most 112 atoms): from 37 s (1 face) to 3.0 min (14 faces) on 16 vCPUs (AMD EPYC), summing to 4.6 min.", "r²SCAN relaxation in a fixed cell, 4 runs (cell with vacuum): from 29 s (16 atoms, 63 k-points, 5 steps) to 2.3 min (80 atoms, 16 k-points, 5 steps) on 16 vCPUs (AMD EPYC), summing to 5.1 min.", "r²SCAN single point, 8 runs: from 31 s (16 atoms, 154 k-points, cell with vacuum) to 2.5 min (80 atoms, 36 k-points, cell with vacuum) on 16 vCPUs (AMD EPYC), summing to 7.8 min.", "Together these used 4.7 vCPU-hours.", "These runs were for 4 cuts of its faces together."]}}